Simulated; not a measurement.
{"formula": "Pd13P2", "space_group": "P-1", "property": "relaxed structure and formation energy", "method": {"name": "r²SCAN", "program": "dft", "known_error": "On alloys and other crystals with few anions or none in our tests, it missed measured formation enthalpies by 0.05 eV per atom and volumes by 1.5% on average. Its competing phases and elements may have used any of our builds. Put on one zero, their energies agreed within 0.13 meV per atom in nine of ten, but about one magnetic run in fifty ended in another state."}, "notes": ["The hull is built from a list of measured and predicted phases of these elements, in the same method. Most of those were relaxed by a learned potential and then loosely by DFT, which in a few left the potential's cell as it was.", "In our tests the cohesive energies of 22 transition metals missed by 0.4 eV per atom on average, and a compound carries its elements' errors in proportion.", "The states at the Fermi level are averaged over about 0.1 eV.", "A label such as Pd1 counts that element's sites, in the structure's order.", "The formation energy is relative to fcc Pd (ferromagnetic in r²SCAN, unlike the real metal; the moments lower that metal by about 10 meV per Pd atom) and black P (measured enthalpies usually start from red P or else from white P, which lies higher).", "Our list of phases has no other structure of this formula, so none was compared."], "values": {"formation_energy_eV_per_atom": -0.268, "energy_above_hull_meV_per_atom": 41, "cohesive_energy_eV_per_atom": 4.27, "band_gap_eV": 0.0, "states_at_fermi_level_per_eV_per_atom": 0.43, "unenhanced_sommerfeld_coefficient_mJ_per_K2_per_mol_of_atoms": 1.02, "density_g_per_cm3": 10.55, "volume_Å3_per_atom": 15.16, "magnetic_order": "none", "dimensions_of_bonding": 3, "is_polar": false, "nearest_neighbours_Å": {"Pd–P": 2.21, "Pd–Pd": 2.73}, "neighbours": {"Pd1": "2 P at 2.43 Å (180° apart) and 10 Pd at 2.83 to 3.03 Å", "Pd2": "1 P at 2.28 Å and 12 Pd at 2.74 to 3.15 Å", "Pd3": "3 P (1 at 2.25, 1 at 2.72 and 1 at 3.01 Å) and 10 Pd at 2.79 to 3.10 Å", "Pd4": "11 Pd at 2.73 to 2.85 Å", "Pd5 and Pd6": "1 P at 2.21 to 2.22 Å and 10 Pd at 2.73 to 3.05 Å", "Pd7": "1 P at 2.26 Å and 11 Pd at 2.74 to 3.08 Å", "P": "7 Pd at 2.21 to 2.72 Å"}, "lowest_mixture_of_other_formulas": [{"formula": "Pd6P", "space_group": "P2_1/c", "share_of_atoms": 0.933, "formation_energy_eV_per_atom": -0.331, "structure_is_from": "the Materials Project"}, {"formula": "Pd", "share_of_atoms": 0.067}], "energy_above_that_mixture_meV_per_atom": 41}, "structure": {"cell": {"a": 4.835, "b": 6.485, "c": 7.734, "alpha": 107.64, "beta": 91.24, "gamma": 99.26}, "sites": [["Pd", "1a", 0, 0, 0], ["Pd", "2i", 0.0765, 0.4404, 0.2958], ["Pd", "2i", 0.2191, 0.9061, 0.5634], ["Pd", "2i", 0.2256, 0.3964, 0.9334], ["Pd", "2i", 0.3202, 0.7971, 0.1952], ["Pd", "2i", 0.3661, 0.3528, 0.5839], ["Pd", "2i", 0.4548, 0.7771, 0.849], ["P", "2i", 0.1969, 0.1214, 0.3135]], "relaxed_in": "r²SCAN", "before_relaxation": {"source": "a calculated one from the Alexandria database", "space_group": "P-1", "cell": {"a": 4.862, "b": 6.527, "c": 7.812, "alpha": 107.04, "beta": 91.64, "gamma": 99.68}, "sites": [["Pd", "1a", 0, 0, 0], ["Pd", "2i", 0.0812, 0.4376, 0.2934], ["Pd", "2i", 0.2199, 0.8993, 0.5543], ["Pd", "2i", 0.223, 0.3964, 0.9332], ["Pd", "2i", 0.3292, 0.7968, 0.1918], ["Pd", "2i", 0.3598, 0.3544, 0.5847], ["Pd", "2i", 0.453, 0.7777, 0.8461], ["P", "2i", 0.1938, 0.1149, 0.315]]}}, "notes_on_the_results": {"notes": ["DFT reaches this structure both by itself and after a learned potential has taken the relaxation's first steps. No distortion of lower symmetry was looked for, except any that an order of spins or orbitals brings, so the crystal may be unstable against one.", "Through its 2 P, Pd1 shares corners with 14 Pd (Pd–P–Pd 74 to 158°). Through their 1 P, Pd2 and Pd5 to Pd7 each share corners with 7 Pd (Pd–P–Pd 64 to 161°). Through its 3 P, Pd3 shares edges with 2 Pd, and corners with 17 Pd (Pd–P–Pd 64 to 161°).", "The relaxed crystal is itself among the listed phases, one from Alexandria.", "No lower state came from starting with parallel or opposed spins."]}, "run_times": {"relaxation_and_ground_state": ["The learned potential PET-MAD, first guess at the structure, which DFT may not use (15 atoms): 11 s on 4 vCPUs (AMD EPYC).", "r²SCAN single point, 14 runs: from 7 s (15 atoms, 192 k-points, light settings) to 1.9 min (30 atoms, 80 k-points, spin-polarised, light settings) on 16 vCPUs, summing to 9.8 min.", "r²SCAN relaxation, 2 runs (15 atoms): 16 s (72 k-points, 4 steps) and 30 s (180 k-points, 8 steps) on 16 vCPUs.", "r²SCAN single point with band energies (15 atoms, 240 k-points, bands at 514 k-points): 77 s on 16 vCPUs (Intel Xeon).", "Together these used 3.2 vCPU-hours."]}}